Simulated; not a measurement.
{"formula": "Cu6GeMoS8", "space_group": "F-43m", "property": "elastic stiffness", "method": {"name": "r²SCAN, from the stresses under strains of about 1% with the atoms relaxed, at 0 K", "program": "dft", "known_error": "In our tests of r²SCAN on semiconductors and insulators without moments, the bulk modulus was typically 6% from the measured one (167 crystals), and the shear modulus 4%, mostly too high (57). The strained cells have tetrahedra with Blöchl's correction."}, "notes": ["The constants are the independent ones, in Voigt's notation.", "The first three moduli are a polycrystal's, as Hill's means of Reuss's and Voigt's bounds, and they give the sound speeds and the Debye temperature. The hydrostatic bulk modulus is a single crystal's, in the limit of zero pressure. The minimum conductivity is Cahill's estimate of what vibrations alone would carry in the same solid fully disordered, at high temperature, and isn't the crystal's.", "An elastically stable crystal can still have unstable vibrations.", "The remaining notes are on the crystal's structure and ground state.", "r²SCAN puts Cu's and Ag's filled d levels too high, so such a compound's gap is typically 0.6 to 1.1 eV too narrow, and can close."], "caution": "The crystal's structure or ground state is in some doubt; see the notes after the results.", "values": {"bulk_modulus_GPa": 86.0, "shear_modulus_GPa": 26.0, "young_modulus_GPa": 70.8, "poisson_ratio": 0.36, "elastically_stable": true, "elastic_constants_GPa": {"C11": 109, "C12": 74.3, "C44": 33.8}, "density_g_per_cm3": 4.62, "hydrostatic_bulk_modulus_GPa": 86.0, "bulk_modulus_bounds_GPa": [86.0, 86.0], "shear_modulus_bounds_GPa": [24.6, 27.3], "universal_anisotropy_index": 0.54, "bulk_over_shear_modulus": 3.31, "young_moduli_along_x_y_z_GPa": [49.3, 49.3, 49.3], "linear_compressibilities_along_x_y_z_per_TPa": [3.88, 3.88, 3.88], "longitudinal_sound_speed_km_per_s": 5.11, "transverse_sound_speed_km_per_s": 2.37, "mean_sound_speed_km_per_s": 2.67, "debye_temperature_K": 303, "minimum_lattice_thermal_conductivity_W_per_m_K": 0.79}, "structure": {"cell": {"a": 10.503}, "sites": [["Cu", "24f", 0.2492, 0, 0], ["Ge", "4c", 0.25, 0.25, 0.25], ["Mo", "4d", 0.75, 0.75, 0.75], ["S", "16e", 0.1264, 0.1264, 0.1264], ["S", "16e", 0.6263, 0.6263, 0.6263]], "relaxed_in": "r²SCAN", "starting_structure": "a calculated one, made by putting other elements into a structure from the Materials Project or the Crystallography Open Database and relaxing it with the learned potential PET-OMat"}, "ground_state": {"method": "r²SCAN", "program": "dft", "energy_above_hull_meV_per_atom": 47, "magnetic_order": "none"}, "notes_on_the_results": {"notes": ["The remaining notes are on the crystal's structure and ground state.", "The crystal lies 47 meV per atom above another structure of this formula, one built by analogy with a form of Cu₆GeWS₈, in space group P6_3mc."]}, "run_times": {"this_property": ["r²SCAN relaxation in a fixed cell for the elastic constants, 2 runs (16 atoms, 9×9×9 k-mesh, 5 steps): 37 to 48 s each on 16 vCPUs (AMD EPYC)."]}}